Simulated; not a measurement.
{"formula": "Nb2W", "space_group": "Fmmm", "property": "plasma frequency and Fermi velocity", "method": {"name": "r²SCAN", "program": "The DFT code and BoltzTraP2 26.3.1", "known_error": "In our tests on 28 metals, its plasma frequencies missed the measured ones by 13% in the median and were mostly too high, most of all in the magnets Fe and FeSn, at 1.7 and 2.6 times the measured."}, "notes": ["BoltzTraP2 interpolated the bands from 660 irreducible k-points. The sums over the Fermi surface are at 300 K, without spin–orbit coupling. The plasma frequency is Drude's, unscreened. All electrons are taken to have one mean free path λ, which isn't calculated. Correlations that make electrons heavier are left out."], "caution": "The crystal's structure or ground state is in some doubt; see the notes after the results.", "values": {"plasma_frequency_eV": 7.71, "rms_fermi_velocity_1e5_m_per_s": 6.35, "resistivity_times_mean_free_path_1e-16_ohm_m2": 5.88, "lowest_plasma_frequency_eV": 7.3, "highest_plasma_frequency_eV": 8.34, "resistivity_times_mean_free_path_along_best_axis_1e-16_ohm_m2": 5.26, "resistivity_times_mean_free_path_along_worst_axis_1e-16_ohm_m2": 6.45}, "structure": {"cell": {"a": 3.232, "b": 4.617, "c": 13.813}, "sites": [["Nb", "8i", 0, 0, 0.3372], ["W", "4a", 0, 0, 0]], "relaxed_in": "r²SCAN", "starting_structure": "a calculated one, made by putting other elements into a structure from the Materials Project or the Crystallography Open Database and relaxing it with the learned potential PET-OMat"}, "ground_state": {"method": "r²SCAN", "program": "dft", "energy_above_hull_meV_per_atom": 21, "magnetic_order": "none"}, "notes_on_the_results": {"notes": ["The plasma frequency is 8.34 eV along a, 7.44 along b and 7.30 along c, with a root mean square of 7.71. On their own k-mesh, these sums have 0.97 states per eV and atom at the Fermi level.", "The resistivity times λ is 5.26 × 10⁻¹⁶ Ω m² along a, 6.06 along b and 6.45 along c, with a harmonic mean of 5.88.", "The remaining notes are on the crystal's structure and ground state.", "Another structure of this formula, one from Alexandria in space group I4/mmm, lies 7 meV per atom below the crystal."]}, "run_times": {"this_property": ["r²SCAN single point with band energies, 3 runs (3 atoms, 792 k-points): from 19 s (bands at 264 k-points) to 32 s (bands at 660 k-points) on 4 vCPUs (Intel Xeon), summing to 73 s.", "BoltzTraP2, band interpolation and Boltzmann transport, 2 runs (3 atoms, 6 bands): 15 s (264 irreducible k-points) and 15 s (660 irreducible k-points) on 4 vCPUs (Intel Xeon).", "Together these used 6.9 vCPU-minutes."]}}